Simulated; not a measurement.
{"formula": "ZrMoC2", "space_group": "R-3m", "property": "plasma frequency and Fermi velocity", "method": {"name": "r²SCAN", "program": "The DFT code and BoltzTraP2 26.3.1", "known_error": "In our tests on 28 metals, its plasma frequencies missed the measured ones by 13% in the median and were mostly too high, most of all in the magnets Fe and FeSn, at 1.7 and 2.6 times the measured."}, "notes": ["BoltzTraP2 interpolated the bands from 512 irreducible k-points. The sums over the Fermi surface are at 300 K, without spin–orbit coupling. The plasma frequency is Drude's, unscreened. All electrons are taken to have one mean free path λ, which isn't calculated. Correlations that make electrons heavier are left out."], "values": {"plasma_frequency_eV": 4.54, "rms_fermi_velocity_1e5_m_per_s": 5.42, "resistivity_times_mean_free_path_1e-16_ohm_m2": 13.4, "lowest_plasma_frequency_eV": 4.05, "highest_plasma_frequency_eV": 4.76, "resistivity_times_mean_free_path_along_best_axis_1e-16_ohm_m2": 12.1, "resistivity_times_mean_free_path_along_worst_axis_1e-16_ohm_m2": 16.8}, "structure": {"cell": {"a": 3.189, "c": 15.683}, "sites": [["Zr", "3a", 0, 0, 0], ["Mo", "3b", 0, 0, 0.5], ["C", "6c", 0, 0, 0.2449]], "relaxed_in": "r²SCAN", "starting_structure": "a calculated one from the Materials Project"}, "ground_state": {"method": "r²SCAN", "program": "dft", "energy_above_hull_meV_per_atom": 103, "magnetic_order": "none"}, "notes_on_the_results": {"notes": ["The plasma frequency is 4.76 eV in the ab plane and 4.05 along c, with a root mean square of 4.54. On their own k-mesh, these sums have 0.31 states per eV and atom at the Fermi level.", "The resistivity times λ is 12.1 × 10⁻¹⁶ Ω m² in the ab plane and 16.8 along c, with a harmonic mean of 13.4.", "The remaining notes are on the crystal's structure and ground state.", "The crystal lies 103 meV per atom above another structure of this formula, one from our own calculations in space group P6_3/mmc."]}, "run_times": {"this_property": ["r²SCAN single point with band energies, 3 runs (4 atoms, 864 k-points): from 8 s (bands at 169 k-points) to 9 s (bands at 512 k-points) on 4 vCPUs (AMD EPYC), summing to 25 s.", "BoltzTraP2, band interpolation and Boltzmann transport, 2 runs (4 atoms, 3 bands): 6 s (169 irreducible k-points) and 6 s (512 irreducible k-points) on 4 vCPUs (Intel Xeon).", "Together these used 2.5 vCPU-minutes."]}}